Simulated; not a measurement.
{"what": "The least recoil energy that knocks Mo off a surface, as in sputtering and in the ion step of plasma atomic layer etching", "surface": "bare Mo(110), then modified (added F: 1 in the cell, or 1.2 per nm²)", "kick": "It's given to the Mo atom, along the outward normal.", "series": "Other records change the material, its ending, the modifier, its coverage, the kicked atoms or the angle.", "method": "Born–Oppenheimer molecular dynamics in plane-wave PAW DFT, with r²SCAN in VASP, a cutoff of 400 eV and no dipole correction. It has a shifted 2×2 mesh, Gaussian smearing of 0.2 eV, whose free energy it follows, and the PAW files F and Mo.", "search": "The kicked atoms are given one common velocity, and the rest start still, at 0 K. Velocity Verlet moves them on VASP's forces, with no thermostat and a time step that keeps each move under about 0.1 Å. As bonds stretch, the electrons are solved again from spin-polarised starts, and a lower state is taken. A trial near the threshold then goes back to about where that state became the lower. The energy that it still gains is added to the outward motion of the kicked atoms and their ligands. A trial ends once the leading atom has turned back, or has come clear, with whatever it carries, by 2.5 Å more than the covalent radii's sum and at least 4 Å, or by 0.8 Å less once it's over the whole slab and pulled by under 0.2 eV/Å. One that does neither in 1.6 ps or 700 steps, or that nears the slab's next image, counts as not leaving. One that is clear counts as leaving if it has energy to spare. That is its kinetic energy along the normal, less the binding that remains and the numerical drift of the total energy, of which a hot molecule, or one with atoms that weren't kicked, is charged only its rise's share. The binding comes from the slab and the fragment calculated apart, each neutral and as it stands. Kicks are tried until one that takes it off and one that doesn't lie within 6%. That assumes that a stronger kick never does less, which can fail where the atom runs into others or can take them with it. Where that seemed likely, a weaker kick was tried too.", "limits": "This is one site and one direction, and counts only the first flight. What leaves is taken to be neutral, and the electrons stay in their lowest state that was found. Their total spin is free to change, which a real flight may be too quick for, and would then cost more. There are no vibrations, which would spread the threshold, and no spin–orbit coupling, which would lower it for a heavy open-shell atom. It isn't the ion energy at which sputtering begins, since an ion passes on only part of its energy, and that has to be turned outwards.", "check_against_measurements": "Three thresholds in r²SCAN were checked against electron-beam damage. A threshold's largest part is the energy to free an atom, which was checked by 24 elements' cohesive energies, without zero-point or spin–orbit terms. In r²SCAN those are a mean of 0.36 eV (6%) off, and the differences between elements 0.51 eV (25%), of which 94% have the right sign. The three thresholds meet the marks that were set beforehand, but those differences miss theirs, of 20%, so a comparison between elemental solids is rough. Mo's own cohesive energy is 5.70 eV, 16.5% under the measured one (Kittel, 2005). Its bonds to other elements weren't checked.", "slab": "Mo₆₀F, over 84 Å². The slab was cut from the bulk crystal, with 5 atomic layers. The lowest 2 are held at the bulk's places. The modified layer is the lowest, in r²SCAN+rVV10 in our DFT code, of those that learned potentials proposed after 6,548 trial structures. A plasma leaves a layer that is less ordered, and often thicker. Its lattice is r²SCAN+rVV10's, from our DFT code. Its free atoms were relaxed in r²SCAN in VASP, to a largest force of 0.03 eV/Å.", "threshold_in_r²SCAN": {"eV": 8.0, "between_eV": [7.782, 8.21], "found": "as the middle of those two kicks, to within 2.7%", "the_Mo_leaves_just_above_it_as": "Mo", "ratio_to_the_frozen_removal_energy": 1.14}, "the_kicked_atoms": {"about": "In r²SCAN, before the kick. Bonds are judged by distance, up to 1.25 times the covalent radii's sum, but none is counted between a compound's cations, and only one for an H on a non-metal. Bader's charges scatter by about 0.1 e between like atoms.", "kicked_mass_Da": 96.0, "depth_of_the_Mo_under_the_highest_atom_Å": 1.48, "bonds_to_the_rest_Å": {"Mo–Mo": [2.63, 2.64, 2.66, 2.75, 2.79, 2.84, 3.05, 3.11, 3.12, 3.15], "Mo–F": [2.32]}, "in_the_way": "Going straight, a kicked Mo would pass 1.78 Å from F 60. They're 2.32 Å apart at rest, and their covalent radii sum to 2.11. So it probably has to squeeze past, and the threshold may not be a measure of its bonds alone.", "Bader_charges_e": {"the_kicked_Mo": 0.12, "mean_of_the_atoms_that_hold_it": {"F": -0.72, "Mo": 0.03}}}, "frozen_removal_energy": {"about": "The energy to take the kicked atoms far away with every atom frozen, theirs and the slab's, as single points on the r²SCAN structure. The slab and the free atoms are each neutral, and each the lowest that a few starting spins led to. The other methods start from r²SCAN's electronic states, and only rVV10 has long-range dispersion. Nothing relaxes, so it's more than a desorption energy.", "eV": {"r²SCAN": 7.0, "r²SCAN+rVV10": 7.41, "PBEsol": 8.63, "RPBE": 6.65}, "the_methods": "agree that it costs energy", "spread_eV": 1.98, "spread_%_of_r²SCAN's": 28.3, "moments_in_r²SCAN_μB": {"free Mo": 6, "the slab that is left": 0.0}}, "trials_in_r²SCAN": [{"kick_eV": 7.782, "outcome": "the Mo turned back", "after_fs": 473, "steps_calculated": 149, "highest_rise_Å": 4.58, "gained_by_changes_of_spin_state_eV": 0.02, "drift_of_the_total_energy_%_of_the_kick": 0.2}, {"kick_eV": 8.21, "outcome": "Mo leaves", "after_fs": 255, "steps_calculated": 83, "highest_rise_Å": 4.79, "kinetic_energy_along_the_normal_eV": 0.37, "binding_that_remains_eV": 0.14, "spare_eV": 0.21, "gained_by_changes_of_spin_state_eV": 0.02, "drift_of_the_total_energy_%_of_the_kick": 0.1}, {"kick_eV": 8.669, "outcome": "Mo leaves", "after_fs": 217, "steps_calculated": 72, "highest_rise_Å": 4.82, "kinetic_energy_along_the_normal_eV": 0.8, "binding_that_remains_eV": 0.15, "spare_eV": 0.64, "gained_by_changes_of_spin_state_eV": 0.01, "drift_of_the_total_energy_%_of_the_kick": 0.1}, {"kick_eV": 10.1, "outcome": "Mo leaves", "after_fs": 167, "steps_calculated": 59, "highest_rise_Å": 4.85, "kinetic_energy_along_the_normal_eV": 2.19, "binding_that_remains_eV": 0.15, "spare_eV": 2.03, "gained_by_changes_of_spin_state_eV": 0.01, "drift_of_the_total_energy_%_of_the_kick": 0.2}], "the_slowest_flight_that_left": {"about": "In r²SCAN, after the kick of 8.21 eV. The rise, the kinetic energy and the pull are along the normal, for the centre of mass of the kicked atoms with any ligands that hung on them, less any that have broken away. Their moment is that within the PAW spheres, which hold only part of it.", "columns": ["fs", "rise_Å", "kinetic_energy_eV", "the_cell's_potential_energy_eV", "pull_back_eV_per_Å", "moment_μB"], "rows": [[14.31, 0.57, 7.11, 1.06, 3.44, 0.0], [26.78, 1.01, 5.62, 2.15, 2.76, 2.25], [43.57, 1.54, 4.41, 3.21, 2.08, 3.26], [62.48, 2.07, 3.32, 4.54, 2.06, 3.88], [82.1, 2.54, 2.4, 5.3, 1.82, 4.17], [108.25, 3.05, 1.58, 6.37, 1.35, 4.35], [137.67, 3.53, 1.03, 6.77, 1.0, 4.44], [176.9, 4.03, 0.64, 6.79, 0.57, 4.51], [225.93, 4.53, 0.43, 7.22, 0.3, 4.54]], "hardest_pull_eV_per_Å": 3.9, "at_a_rise_of_Å": 0.75, "as_Mo_comes_clear": {"angle_from_the_normal_deg": 36, "kinetic_energy_of_its_sideways_motion_eV": 0.19, "kinetic_energy_of_the_slab_eV": 0.48, "largest_move_of_an_atom_of_the_slab_Å": 0.22}}, "least_energy_of_a_particle_that_could_give_the_kick": {"about": "By the kinematics of one elastic head-on collision, from the r²SCAN threshold. They hold only for one direct hit from behind the atom, as by an electron that has crossed a thin foil, and aren't thresholds for a plasma's ions.", "an_ion_eV": {"He": 52.0, "Ne": 13.9, "Ar": 9.63, "Kr": 8.03, "Xe": 8.19}, "an_electron_keV": 275.0}, "tests_of_the_method": {"The frozen removal energy in r²SCAN on a shifted 4×4 mesh": {"eV": 7.0, "difference_eV": 0.0, "difference_%": 0.0}}, "structure": {"about": "In Å, with atoms counted from 0.", "cell": [[10.428, 0.0, 0.0], [-3.792, 8.044, 0.0], [0.0, 0.0, 24.3]], "symbols": ["Mo", "Mo", "Mo", "Mo", "Mo", "Mo", "Mo", "Mo", "Mo", "Mo", "Mo", "Mo", "Mo", "Mo", "Mo", "Mo", "Mo", "Mo", "Mo", "Mo", "Mo", "Mo", "Mo", "Mo", "Mo", "Mo", "Mo", "Mo", "Mo", "Mo", "Mo", "Mo", "Mo", "Mo", "Mo", "Mo", "Mo", "Mo", "Mo", "Mo", "Mo", "Mo", "Mo", "Mo", "Mo", "Mo", "Mo", "Mo", "Mo", "Mo", "Mo", "Mo", "Mo", "Mo", "Mo", "Mo", "Mo", "Mo", "Mo", "Mo", "F"], "positions": [[-0.474, 4.692, 2.0], [0.0, 7.373, 2.0], [1.422, 0.67, 2.0], [1.896, 3.352, 2.0], [2.37, 6.033, 2.0], [4.266, 2.011, 2.0], [4.74, 4.692, 2.0], [5.214, 7.373, 2.0], [6.636, 0.67, 2.0], [7.11, 3.352, 2.0], [-2.844, 6.033, 2.0], [-0.948, 2.011, 2.0], [0.948, 5.362, 4.223], [5.214, 0.0, 4.223], [2.844, 1.341, 4.223], [3.318, 4.022, 4.223], [3.792, 6.703, 4.223], [5.688, 2.681, 4.223], [6.162, 5.362, 4.223], [0.0, 0.0, 4.223], [8.058, 1.341, 4.223], [-1.896, 4.022, 4.223], [-1.422, 6.703, 4.223], [0.474, 2.681, 4.223], [2.369, 6.035, 6.445], [6.636, 0.672, 6.442], [4.266, 2.016, 6.446], [4.737, 4.697, 6.444], [5.216, 7.372, 6.449], [7.111, 3.349, 6.454], [-2.84, 6.027, 6.452], [1.423, 0.667, 6.448], [-0.951, 2.016, 6.446], [-0.474, 4.689, 6.453], [0.0, 7.377, 6.448], [1.895, 3.352, 6.443], [3.787, 6.71, 8.682], [8.054, 1.331, 8.687], [5.686, 2.673, 8.683], [6.174, 5.357, 8.709], [-0.001, 0.001, 8.662], [-1.895, 4.017, 8.715], [-1.419, 6.69, 8.704], [2.84, 1.352, 8.685], [0.483, 2.677, 8.686], [0.954, 5.353, 8.681], [5.209, -0.003, 8.686], [3.325, 4.028, 8.681], [5.235, 7.343, 10.806], [-0.917, 1.922, 10.785], [7.133, 3.294, 10.831], [-2.882, 6.106, 10.829], [1.431, 0.647, 10.801], [-0.436, 4.625, 10.837], [0.013, 7.392, 10.768], [4.283, 2.023, 10.787], [1.856, 3.385, 10.807], [2.356, 6.028, 10.785], [6.637, 0.709, 10.807], [4.716, 4.688, 10.781], [8.213, 4.714, 12.308]], "held_atoms": [0, 1, 2, 3, 4, 5, 6, 7, 8, 9, 10, 11, 12, 13, 14, 15, 16, 17, 18, 19, 20, 21, 22, 23], "kicked_atoms": [50], "direction_of_the_kick": [0, 0, 1], "moves_of_over_0.2_Å_by_the_end_of_the_trial_at_8.21_eV": {"Mo 50": [-0.88, -0.77, 4.79], "F 60": [-0.07, 0.13, -0.17]}}, "run_times": ["r²SCAN relaxation in VASP (61 atoms): 887 s on 32 vCPUs (Intel Xeon).", "single point in VASP (r²SCAN), 7 runs (60 to 61 atoms): 223 to 885 s each on 32 vCPUs (AMD EPYC, Intel Xeon).", "single points of a free atom or molecule in VASP, in several spin states (r²SCAN) (1 atoms): 260 s on 16 vCPUs (AMD EPYC).", "a leg of a r²SCAN trajectory in VASP, 12 runs (61 atoms): 2,144 to 5,414 s each on 32 vCPUs (AMD EPYC, Intel Xeon).", "single points in VASP (r²SCAN, r²SCAN+rVV10, PBEsol, RPBE), 2 runs (60 to 61 atoms): 384 to 528 s each on 32 vCPUs (AMD EPYC).", "single points of a free atom or molecule in VASP, in several spin states (r²SCAN, r²SCAN+rVV10, PBEsol, RPBE) (1 atoms): 277 s on 16 vCPUs (AMD EPYC).", "r²SCAN single point in VASP, with Bader's charges by critic2 (61 atoms): 376 s on 32 vCPUs (AMD EPYC)."]}